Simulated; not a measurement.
{"formula": "MoP4", "space_group": "C2/c", "property": "relaxed structure and formation energy", "method": {"name": "r²SCAN", "program": "dft", "known_error": "On compounds other than oxides and halides in our tests, it missed measured formation enthalpies by 0.06 eV per atom and volumes by 1.6% on average. Its competing phases and elements may have used any of our builds. Put on one zero, their energies agreed within 0.13 meV per atom in nine of ten, but about one magnetic run in fifty ended in another state."}, "notes": ["A learned potential took the relaxation's first steps, and DFT finished it. No distortion of lower symmetry was looked for, except any that an order of spins or orbitals brings, so the crystal may be unstable against one.", "The hull is built from a list of measured and predicted phases of these elements, in the same method. Most of those were relaxed by a learned potential and then loosely by DFT, which in a few left the potential's cell as it was.", "In our tests the cohesive energies of 22 transition metals missed by 0.4 eV per atom on average, and a compound carries its elements' errors in proportion.", "The states at the Fermi level are averaged over about 0.1 eV.", "A label such as P1 counts that element's sites, in the structure's order.", "The measured crystal that matches it was made under high pressure, and may be only metastable at normal pressure.", "The formation energy is relative to bcc Mo and black P (measured enthalpies usually start from red P or else from white P, which lies higher).", "Our list of phases has no other structure of this formula, so none was compared."], "structure": {"cell": {"a": 5.324, "b": 11.167, "c": 5.861, "beta": 110.8}, "sites": [["Mo", "4e", 0, 0.0595, 0.25], ["P", "8f", 0.222, 0.2769, 0.811], ["P", "8f", 0.2207, 0.4064, 0.3164]], "relaxed_in": "r²SCAN", "before_relaxation": {"source": "a measured one from the Crystallography Open Database", "space_group": "C2/c", "cell": {"a": 5.313, "b": 11.139, "c": 5.82, "beta": 110.64}, "sites": [["Mo", "4e", 0, 0.0624, 0.25], ["P", "8f", 0.2261, 0.2789, 0.81], ["P", "8f", 0.2262, 0.4114, 0.322]]}}, "values": {"formation_energy_eV_per_atom": -0.396, "energy_above_hull_meV_per_atom": 0, "cohesive_energy_eV_per_atom": 4.23, "band_gap_eV": 0.0, "states_at_fermi_level_per_eV_per_atom": 0.06, "unenhanced_sommerfeld_coefficient_mJ_per_K2_per_mol_of_atoms": 0.14, "density_g_per_cm3": 4.48, "volume_Å3_per_atom": 16.29, "magnetic_order": "none", "dimensions_of_bonding": 3, "is_polar": false, "nearest_neighbours_Å": {"P–P": 2.2, "Mo–P": 2.39}, "neighbours": {"Mo": "6 P (2 at 2.39, 2 at 2.46 and 2 at 2.48 Å) and 2 Mo at 3.22 Å [MoP₆ octahedron, angles 82 to 97°]", "P1": "3 P (2 at 2.21 and 1 at 2.24 Å) and 1 Mo at 2.46 Å", "P2": "2 P at 2.20 and 2.24 Å and 2 Mo at 2.39 and 2.48 Å"}, "lowest_mixture_of_other_formulas": [{"formula": "MoP2", "space_group": "Cmc2_1", "share_of_atoms": 0.6, "formation_energy_eV_per_atom": -0.559, "structure_is_from": "the Materials Project"}, {"formula": "P", "space_group": "P2/c", "share_of_atoms": 0.4, "formation_energy_eV_per_atom": -0.02, "lies_below_the_elements_reference": true}], "energy_above_that_mixture_meV_per_atom": -53}, "measured": ["Measured at an unlisted temperature: a = 5.313 Å, b = 11.139 Å, c = 5.820 Å and β = 110.64° (Jeitschko and Donohue, Acta Crystallographica B 28, 1893, 1972; COD 2106092). That crystal was made under high pressure. The relaxed volume is 1.1% larger. In the measured cell, the relaxed fractional coordinates put every atom within 0.07 Å of its measured place."], "notes_on_the_results": {"notes": ["Through its 6 P, Mo shares edges with 2 Mo.", "The relaxed crystal is itself among the listed phases, one from the Materials Project, and the Materials Project or the COD lists a sample in its space group.", "No moments survive from a start with parallel spins.", "It has no gap, as the valence and conduction bands overlap, by at least 0.23 eV."]}, "run_times": {"relaxation_and_ground_state": ["The learned potential PET-MAD, first guess at the structure, which DFT may not use (10 atoms): 9 s on 4 vCPUs (Intel Xeon).", "r²SCAN single point, 2 runs (10 atoms): 9 s (60 k-points, spin-polarised) and 10 s (240 k-points, light settings) on 4 vCPUs (AMD EPYC).", "r²SCAN single point, 2 runs (10 atoms): 9 s (600 k-points) and 9 s (240 k-points, spin-polarised, light settings) on 16 vCPUs (AMD EPYC).", "r²SCAN relaxation, 2 runs (10 atoms): 8 s (108 k-points, 6 steps) and 9 s (240 k-points, 4 steps) on 16 vCPUs (AMD EPYC).", "r²SCAN single point with band energies, 2 runs (10 atoms, 288 k-points): 13 s (bands at 398 k-points) and 20 s (bands at 1,373 k-points) on 16 vCPUs (AMD EPYC).", "r²SCAN single point with band energies, 2 runs (10 atoms, 288 k-points): 13 s (bands at 17 k-points) and 14 s (bands at 30 k-points) on 4 vCPUs (AMD EPYC).", "Together these used 22 vCPU-minutes."]}}